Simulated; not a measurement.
{"formula": "RbLiCaBr4", "space_group": "P2_1/m", "property": "effective masses", "method": {"name": "r²SCAN+rVV10 without spin–orbit coupling or phonons, as the bare bands' conductivity masses, averaged over each edge's carriers at 300 K", "program": "The DFT code and BoltzTraP2 26.3.1", "known_error": "In our tests against HSE06 with spin–orbit coupling, r²SCAN's mean masses were 8% off for the electrons of 12 semiconductors and 13% off for the holes of nine, which were mostly too light."}, "notes": ["A carrier's mass is the harmonic mean over directions.", "The distance to the next band is the least at one k-point, among the states within 0.1 eV of the edge.", "The remaining notes are on the crystal's structure and ground state.", "The gap of a halide in r²SCAN+rVV10 is typically 25 to 35% too narrow, by our tests."], "structure": {"cell": {"a": 6.848, "b": 7.204, "c": 9.165, "beta": 109.73}, "sites": [["Rb", "2e", 0.2628, 0.25, 0.4459], ["Li", "2e", 0.7281, 0.25, 0.822], ["Ca", "2e", 0.2774, 0.25, 0.9462], ["Br", "2e", 0.9266, 0.25, 0.6476], ["Br", "2e", 0.9621, 0.25, 0.0855], ["Br", "4f", 0.4774, 0.5062, 0.7885]], "relaxed_in": "r²SCAN+rVV10", "starting_structure": "a calculated one from the Alexandria database"}, "values": {"electron_mass_mₑ": 0.41, "electron_masses_by_direction_mₑ": {"at 4° from c": 0.36, "along b": 0.39, "at 4° from the normal to the bc plane": 0.51}, "electron_density_of_states_mass_mₑ": 0.4, "effective_density_of_conduction_states_at_300_K_per_cm3": 6.4e+18, "conduction_bottom_at": "Γ", "distance_to_the_next_conduction_band_eV": 0.7, "hole_mass_mₑ": 1.6, "hole_masses_by_direction_mₑ": {"along b": 0.6, "at 6° from the normal to the bc plane": 8.3, "at 6° from c": 14}, "hole_density_of_states_mass_mₑ": 2.9, "effective_density_of_valence_states_at_300_K_per_cm3": 1.2e+20, "valence_top_at": "Γ", "distance_to_the_next_valence_band_eV": 0.1}, "ground_state": {"method": "r²SCAN+rVV10", "program": "dft", "energy_above_hull_meV_per_atom": 51, "magnetic_order": "none"}, "run_times": {"this_property": ["r²SCAN+rVV10 single point with band energies, 6 runs (14 atoms, 24 k-points): from 7 s (bands at 42 k-points) to 34 s (bands at 320 k-points) on 16 vCPUs (Intel Xeon), summing to 1.9 min.", "BoltzTraP2, band interpolation and Boltzmann transport (14 atoms, 5 bands, 524 irreducible k-points): 12 s on 4 vCPUs (AMD EPYC).", "Together these used 31 vCPU-minutes."]}}